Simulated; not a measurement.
{"formula": "Sr2(NO3)(OH)3", "space_group": "P-62m", "property": "dielectric response", "method": {"name": "r²SCAN perturbation theory, at 0 K", "program": "dft"}, "notes": ["Harmonic stretches of bonds to H lie several per cent above the real ones.", "Any group that turns in the real crystal, and would add to the static permittivity, is held here in one orientation.", "The indices and the reflectance, at normal incidence, hold well below the gap and above the vibrations, and the polarisability is by Clausius and Mossotti's relation. A single permittivity is a mean over directions, and the single index and the reflectance follow from the mean electronic permittivity. The principal indices are listed lowest first, and the birefringence is their spread.", "Tensors have x along a and y in the plane of a and b, and a Born tensor is that of the atom at its site's listed position, with a row for each direction of the field. An element's sites are numbered in the structure's order.", "The listed frequencies are harmonic, at Γ and transverse, with each degenerate set given once. Stability away from Γ wasn't calculated.", "The static permittivity is for a cell that keeps its shape, so it leaves out any part from a piezoelectric strain.", "The remaining notes are on the crystal's structure and ground state.", "The gap in r²SCAN is typically 20 to 30% too narrow, by our tests."], "structure": {"cell": {"a": 6.596, "c": 3.555}, "sites": [["Sr", "2c", "1/3", "2/3", 0], ["N", "1a", 0, 0, 0], ["H", "3g", 0.3082, 0, 0.5], ["O", "3f", 0.8102, 0, 0], ["O", "3g", 0.4543, 0, 0.5]], "relaxed_in": "r²SCAN", "starting_structure": "a measured one from the Crystallography Open Database"}, "values": {"static_permittivity": 8.11, "electronic_permittivity": 2.7, "ionic_permittivity": 5.41, "refractive_index": 1.64, "principal_refractive_indices": [1.59, 1.67, 1.67], "birefringence": 0.08, "reflectance_below_the_gap": 0.059, "electronic_polarisability_Å3_per_formula_unit": 11.6, "static_permittivity_tensor": [[7.77, 0, 0], [0, 7.77, 0], [0, 0, 8.8]], "electronic_permittivity_tensor": [[2.79, 0, 0], [0, 2.79, 0], [0, 0, 2.53]], "born_charges_e": [{"site": "Sr", "mean": 2.45, "tensor": [[2.45, 0.15, 0], [-0.15, 2.45, 0], [0, 0, 2.46]]}, {"site": "N", "mean": 1.93, "tensor": [[2.83, 0, 0], [0, 2.83, 0], [0, 0, 0.13]]}, {"site": "H", "mean": 0.26, "tensor": [[0.12, 0, 0], [0, 0.25, 0], [0, 0, 0.4]]}, {"site": "O1", "mean": -1.1, "tensor": [[-2.05, 0, 0], [0, -0.82, 0], [0, 0, -0.42]]}, {"site": "O2", "mean": -1.44, "tensor": [[-1.01, 0, 0], [0, -1.64, 0], [0, 0, -1.67]]}], "infrared_active_frequencies_cm-1": [116, 123, 163, 250, 253, 292, 588, 637, 739, 809, 1415, 3797], "permittivity_that_each_adds": [1.02, 1.73, 0.11, 0.85, 1.22, 0.1, 0.22, 0.05, 0.0, 0.0, 0.13, 0.0], "other_optical_frequencies_cm-1": [54, 108, 187, 235, 239, 348, 581, 603, 1090, 3801], "highest_polar_longitudinal_frequency_cm-1": 3798}, "ground_state": {"method": "r²SCAN", "program": "dft", "energy_above_hull_meV_per_atom": 0, "magnetic_order": "none"}, "notes_on_the_results": {"notes": ["Of the 5.41 that the ions add to the mean permittivity, 1.73 comes from the vibration at 123 cm⁻¹ (kinetic energy 46% O, 41% Sr and 11% N), 1.22 from that at 253 cm⁻¹ (83% O and 14% Sr) and 1.02 from that at 116 cm⁻¹ (59% O, 25% Sr and 16% N). The polar vibrations' mean frequency, weighted by what each adds and taken over inverse squares, is 154 cm⁻¹.", "The lowest optical vibration's kinetic energy is 99% O, and the highest one's 94% H."], "on_the_method": {"known_error": "In our tests against measurements, in r²SCAN, electronic permittivities of main-group and closed-shell compounds were typically 4% too high (65 crystals), and static ones under 20 were 4% off (85, mostly measured at room temperature), but no tested crystal was molecular or hydrogen-bonded."}}, "run_times": {"this_property": ["r²SCAN DFPT Γ-point phonons, permittivity and Born charges with their ground state (12 atoms, 112 k-points, further k-points of its own for the field's response): 17 s on 16 vCPUs (AMD EPYC)."]}}